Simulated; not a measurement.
{"formula": "Ti2Cr3Co", "space_group": "R-3m", "property": "electric field gradients and quadrupole couplings", "method": {"name": "r²SCAN", "program": "dft", "known_error": "In our tests on 74 crystals, none a known magnet or with a U, 83 quadrupole couplings lay typically 10% from the measured ones, but small ones can be far off, and in four salts with nearly degenerate d orbitals Fe's Mössbauer splittings were mostly 1.6 to 3 times too large."}, "notes": ["The gradients are for atoms at rest. Vzz is the tensor's principal value of largest size. A coupling is the size of eQVzz/h, for the isotope's tabulated quadrupole moment Q (Stone, IAEA, INDC(NDS)-0833, 2021).", "The remaining notes are on the crystal's structure and ground state.", "r²SCAN puts the magnetic metals Cr, Fe and Co too low in energy beside many of their compounds, so one that has been made can seem unstable, most of all where that element is among its competing phases.", "r²SCAN can give a metal moments that are too large, or that the real one lacks, and can choose the wrong order."], "caution": "Some of these results are doubtful; see the notes after them.", "structure": {"cell": {"a": 4.787, "c": 12.087}, "sites": [["Ti", "6c", 0, 0, 0.374], ["Cr", "9d", 0.5, 0, 0.5], ["Co", "3a", 0, 0, 0]], "relaxed_in": "r²SCAN", "starting_structure": "a calculated one from the Alexandria database"}, "values": {"sites": {"Ti": {"Vzz_1e21_V_per_m2": -1.17, "asymmetry": 0.72, "isotope": "49Ti", "quadrupole_coupling_size_MHz": 6.97, "highest_NQR_line_MHz": 1.41}, "Cr": {"Vzz_1e21_V_per_m2": -2.04, "asymmetry": 0.39, "isotope": "53Cr", "quadrupole_coupling_size_MHz": 7.41, "highest_NQR_line_MHz": 3.8}, "Co": {"Vzz_1e21_V_per_m2": -5.27, "asymmetry": 0.7, "Vzz_axis": "at 58° to its shortest bond (to Cr)", "isotope": "59Co", "quadrupole_coupling_size_MHz": 53.5, "highest_NQR_line_MHz": 10.9}}}, "ground_state": {"method": "r²SCAN", "program": "dft", "energy_above_hull_meV_per_atom": 163, "magnetic_order": "ferrimagnetic"}, "notes_on_the_results": {"notes": ["By Löwdin's projections, Co's d orbitals hold 7.79 electrons, and dxy + dx²−y² − (dxz + dyz)/2 − dz² is −0.08, with z along the axis of Vzz. These counts move charge from anions to cations, so they compare only between sites with like neighbours, and to about 0.03 electron. A positive imbalance makes Vzz more positive, but uneven p orbitals, which aren't counted, often outweigh it.", "At Ti and Cr, a coarser mesh of k-points may change the gradient by up to a quarter, or by 0.04 × 10²¹ V/m² where it is small.", "The gradients are those of the magnetic state, whose order, uneven filling of the orbitals or slight distortion can give a site a gradient or an asymmetry that the structure's symmetry forbids. Where it makes a site's atoms differ, the largest is given. Vzz runs from −2.04 to +1.99 at Cr. An NQR line leaves out the hyperfine field of that order, which would split it.", "The remaining notes are on the crystal's structure and ground state.", "In its magnetic order, a distortion strains the crystal by up to 2.6% and shifts atoms by up to 0.02 Å, which is averaged out in the structure that is given."]}, "run_times": {"this_property": ["r²SCAN single point with electric field gradients, 2 runs (6 atoms, spin-polarised): 1.7 min (2,366 k-points) and 3.3 min (17×17×17 k-mesh) on 16 vCPUs (AMD EPYC).", "r²SCAN single point (6 atoms, 1,100 k-points, spin-polarised): 43 s on 16 vCPUs (AMD EPYC).", "Together these used 90 vCPU-minutes."]}}